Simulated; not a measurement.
{"formula": "Ni2SbTe", "space_group": "Pbcm", "property": "orbital make-up of the electronic states", "method": {"name": "r²SCAN, with Löwdin's projections of the states", "program": "our DFT code", "known_error": "In our tests on 61 crystals, our DFT code and VASP agreed within 0.05 eV on a centre and 1 point on a share nine times in ten, but another choice of orbitals often changes a share by 10 to 60% of itself, and typically moves a centre by 0.1 eV, or by 0.3 for an early metal's d and 0.7 for a metal's p."}, "notes": ["Our DFT code projects the states on free atoms' orbitals, made orthogonal by Löwdin's method, and our own script averages over energy, so counts and shares are approximate.", "A shell's centre is the mean energy of the middle 80% of its filled states, over all its element's atoms, and its marks are the means around their 10% and 90% points. Its count includes its share of the bonds, so a formally empty shell has one too.", "Energies are from the Fermi level, and states are counted down to −12 eV, or −17 for Sb 5s, Sb 5p, Te 5s and Te 5p. A shell may have gaps between its marks, so its centre is a mean and needn't be a level. Weight in a distant band can pull a mark far out, and the centre too.", "Densities of states are of both spins, and are converged to about 5%, except beside narrow peaks and in dips. Those at the Fermi level are averaged over about 0.1 eV, so beside a steep edge they take in its tail.", "The rest of the states lies in shells that aren't named, such as most elements' outer s, or in no orbital, as between the atoms. Most metals' empty p shells aren't projected on, so their neighbours' counts and shares take in part of that weight.", "These states are calculated without spin–orbit coupling, which would split Sb 5p and Te 5p."], "values": {"filled_shells": {"Ni 3d": {"electrons_per_atom": 8.9, "centre_eV": -2.14, "lower_mark_eV": -3.8, "upper_mark_eV": -0.9}, "Sb 5s": {"electrons_per_atom": 1.7, "centre_eV": -9.93, "lower_mark_eV": -11.7, "upper_mark_eV": -4.5}, "Sb 5p": {"electrons_per_atom": 3.4, "centre_eV": -4.03, "lower_mark_eV": -7.2, "upper_mark_eV": -1.3}, "Te 5s": {"electrons_per_atom": 1.8, "centre_eV": -12.42, "lower_mark_eV": -13.8, "upper_mark_eV": -6.8}, "Te 5p": {"electrons_per_atom": 4.3, "centre_eV": -4.59, "lower_mark_eV": -6.9, "upper_mark_eV": -1.4}}, "states_at_the_fermi_level_per_eV_per_atom": 0.51, "mean_states_per_eV_per_atom_in_ranges_from_the_fermi_level": {"−1.5 to 0 eV": 0.97, "−0.3 to 0 eV": 0.63, "0 to 0.3 eV": 0.47, "0 to 1.5 eV": 0.47}, "shares_at_the_fermi_level_percent": {"Ni 3d": 53, "Sb 5p": 18, "Te 5p": 17, "Sb 5s": 5, "Te 5s": 3, "the rest": 5}, "states_at_the_fermi_level_per_eV_per_atom_of_its_element": {"Ni 3d": 0.54, "Sb 5s": 0.093, "Sb 5p": 0.37, "Te 5s": 0.058, "Te 5p": 0.34}}, "structure": {"cell": {"a": 7.967, "b": 6.852, "c": 5.19}, "sites": [["Ni", "4c", 0.1255, 0.25, 0], ["Ni", "4c", 0.6291, 0.25, 0], ["Sb", "4d", 0.1205, 0.5862, 0.25], ["Te", "4d", 0.372, 0.0801, 0.25]], "relaxed_in": "r²SCAN", "starting_structure": "a calculated one from the Alexandria database"}, "ground_state": {"method": "r²SCAN", "program": "our DFT code", "energy_above_hull_meV_per_atom": 43, "magnetic_order": "none"}, "notes_on_the_results": {"notes": ["Within 1.5 eV of the Fermi level the density of states, per eV and atom and averaged over about 0.1 eV, is highest (2.19) at −1.45 eV. It stays above half of that from −2.33 to −1.18 eV, which reaches beyond those 1.5 eV. Within 1.5 eV of the Fermi level it is lowest (0.38) at the upper end of that range."]}, "run_times": {"this_property": ["Our DFT code, r²SCAN single point with density of states (16 atoms, 175 k-points, 1,170-point k-mesh for the density of states): 85 s on 16 vCPUs (Intel Xeon)."]}}